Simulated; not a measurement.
{"film": "hydrogenated amorphous silicon carbide (SiC:H) with 42% H", "guest": "Ir", "charge": "0", "method": "Plane-wave PAW DFT in our DFT code, at Γ, in fixed periodic cells with one added atom of the guest. Many starts were proposed by a learned potential, and r²SCAN found every structure here, with a cutoff of 330 eV, coarse grids and a held total spin. Energies are single points at those structures, with a free spin and the program's search for lower electronic states, in r²SCAN, r²SCAN+rVV10 and PBEsol at 570 eV, and in HSE06 and DD-PBE0 at 510 eV. (The cutoffs are smooth, and the program's warnings quote their upper ends, 10% higher.) Another method may prefer another site, spin or path than r²SCAN's. DD-PBE0 is PBE0 with 1/ε∞ of exact exchange, here 0.24. A full shell with a wide gap was tested for a magnetic state only in r²SCAN. There is no spin–orbit coupling, and no thermal or zero-point term. A cell's highest filled and lowest empty Kohn–Sham levels are given where they lie at the guest, shifted for its images, which can put them outside the gap.", "cells": "The film is modelled by 5 periodic cells, with no surface, which were chosen from 12 for a low energy and a wide gap. Each was built from chosen groups, with no dangling bond, by Wooten, Winer and Weaire's bond switching on our own rough springs, at a chosen 1.95 g/cm³, so its chemistry is assumed, and a deposited film has more defects. The learned potential PET-MAD-S 1.6 then relaxed each, with or without a brief anneal, and kept whichever of 70 or more local disturbances lowered it, and r²SCAN+rVV10 relaxed it to zero stress. This record uses 3 of them.", "check_against_measurements": "This film and charge haven't been checked. In the method's main check, which it missed, singly charged ions' barriers in SiO₂ and As₂Se₃ were about a quarter too low. Six looser comparisons were from 56% too low to 31% too high, and four disputed or doubtful measurements were missed by factors of 2 to 9.", "known_errors": "Cells' barriers scatter by a median 21% of their mean. A missed chain leaves a barrier too high, and a missed site too low. Searched twice as hard from another seed, 11 barriers under 2.8 eV moved by a mean of 7% (37% at worst). Higher ones are usually too high: 11 moved by a mean of 12% (39% at worst), mostly downwards. The RPA, at r²SCAN's structures, differed from 113 full shells' barriers by a mean of 4%, and VASP's r²SCAN from 14 barriers by 1%. In cells four times as large, 9 barriers at charge +1 moved by a mean of 1.4%, and 3 other saddles weren't found again. Real films have rarer and deeper traps, and other defects, than a few small cells do.", "film_alone": {"atoms_in_a_cell": {"Si": 40, "C": 44, "H": 60}, "density_g_per_cm3": 1.98, "r²SCAN_permittivity_at_Γ_as_a_median_of_three_cells": {"static": 5.76, "optical": 4.25}, "gap_at_Γ_eV": {"r²SCAN": 3.09, "r²SCAN+rVV10": 3.06, "PBEsol": 2.67, "HSE06": 3.7, "DD-PBE0": 4.37}}, "definitions": "A cell's barrier is the highest top on the lowest chain of hops found that takes the guest from its lowest site to a site at least 10 Å away, and counts from the lowest site. The search, in r²SCAN, pulled the guest from the low sites in many directions, ran elastic bands between some of them, converged the saddles that mattered, and relaxed to both sides of each. The other methods were run only at the first site and r²SCAN's one or two highest tops, so they can miss their own highest. It's that atom's own barrier, with no field and no other defect. The charge is the whole cell's, and the barrier has no correction for its images. The film's strain energy is that of its atoms as they stand, with the guest taken away, over the untouched film. Its lasting change compares the last site with the first, each emptied and relaxed. Two of the film's atoms count as bonded up to 0.33 Å over their covalent radii's sum, unless both are Si, Ge, B or P and they share two or more N, O or C neighbours. A bond is listed as broken or made only if their distance also changes by over 0.5 Å, and a metal's contacts with metals, Si or Ge aren't listed.", "this_charge's_mean_energy_over_the_stablest_at_mid-gap_eV": {"r²SCAN": 0.15, "HSE06": 0.11}, "mean_barrier_eV": {"r²SCAN": 4.0, "r²SCAN+rVV10": 3.98, "PBEsol": 3.6, "HSE06": 3.94, "DD-PBE0": 3.94}, "methods_spread_percent_of_r²SCAN's": 10, "methods_agree_on_the_cells'_order": true, "rates": {"about": "log₁₀ of the rate a second of such a move, from each method's mean barrier, with an assumed prefactor of 10¹³ a second, no field, and the film and the charge unchanged. An error of 0.2 eV is 1.5 powers of ten at 400 °C.", "100 °C": {"r²SCAN": -41.0, "r²SCAN+rVV10": -40.8, "PBEsol": -35.6, "HSE06": -40.2, "DD-PBE0": -40.2, "r²SCAN's_slowest_and_fastest_cells": [-47.0, -33.3]}, "400 °C": {"r²SCAN": -16.9, "r²SCAN+rVV10": -16.8, "PBEsol": -14.0, "HSE06": -16.5, "DD-PBE0": -16.5, "r²SCAN's_slowest_and_fastest_cells": [-20.3, -12.7]}}, "by_cell": {"cell 1": {"search": "10 paths that a learned potential proposed, 520 pulls (167 of them drawing together atoms of the film that had lost a bond) and 19 bands met 270 sites and 47 converged saddles, in 24,929 force calls, of which the last 7,456 gained little or nothing.", "barrier_eV": {"r²SCAN": 4.13, "r²SCAN+rVV10": 4.14, "PBEsol": 3.88, "HSE06": 4.02, "DD-PBE0": 4.01}, "r²SCAN": {"lowest_site": {"film's_bonds_changed": {"broken": {"Si–Si": 1, "Si–C": 2, "Si–H": 1}, "made": {"Si–C": 1, "C–H": 1}}, "neighbours_Å": "Si 2.29, Si 2.30, Si 2.36, Si 2.52", "guest's_Bader_charge_e": -1.9, "cell's_moment_μB": 1.0, "guest's_Hirshfeld_moment_μB": 0.48, "highest_filled_level": {"over_the_film's_valence_edge_eV": 1.0, "share_on_the_guest": 0.32}, "lowest_empty_level": {"over_the_film's_valence_edge_eV": 1.92, "share_on_the_guest": 0.28}, "film's_strain_energy_eV": 3.13, "atoms_within_3.6_Å_of_the_guest_xyz": "Si -0.27 2.18 0.63; Si -0.64 -2.07 0.79; Si -1.64 -0.05 -1.70; Si -0.82 0.24 2.37; H 2.31 -0.54 1.18; H 1.49 -2.31 -0.44; H 1.78 -0.69 -2.32; H 1.31 1.57 -2.20; C 0.62 -2.97 -0.36; H 2.87 -1.02 -0.44; C 3.15 -0.51 0.47; C -0.88 -1.39 -2.86; C -1.23 2.10 2.23; H -0.86 -2.30 -2.27; H 3.32 0.52 0.18; H 0.30 -3.14 -1.38; C 1.44 3.07 0.66; H 2.35 2.48 0.68; H 1.30 -2.48 2.09; C -2.49 -2.36 0.67; C 0.24 -2.61 2.36"}, "highest_top": {"distance_from_the_lowest_site_Å": 0.7, "film's_bonds_changed_since_then": {"broken": {"Si–C": 2, "C–H": 1}, "made": {"Si–C": 1, "Si–H": 1}}, "neighbours_Å": "C 1.89, Si 2.16, H 2.26, Si 2.31, Si 2.37", "cell's_moment_μB": 1.0, "guest's_Hirshfeld_moment_μB": 0.52, "highest_filled_level": {"over_the_film's_valence_edge_eV": 1.16, "share_on_the_guest": 0.36}, "lowest_empty_level": {"over_the_film's_valence_edge_eV": 2.11, "share_on_the_guest": 0.41}, "film's_strain_energy_eV": 6.12, "atoms_within_3.6_Å_of_the_guest_xyz": "C -0.55 0.58 -1.71; Si -1.25 -1.65 0.64; H 2.13 -0.18 0.75; Si -0.59 2.23 0.14; Si -1.05 0.42 2.09; H -0.04 1.28 -2.36; H 2.21 -1.50 -0.46; C 2.75 -0.65 -0.04; H 0.87 -2.55 1.31; H 2.90 0.06 -0.85; C -0.11 -2.59 1.79; C -1.59 2.21 1.72; Si -2.07 -0.03 -2.49; H 2.00 2.56 0.16; H 1.39 -1.05 -2.74; H -0.01 -1.92 2.65; C 1.09 3.16 0.12; H 1.03 -0.27 3.23; H 0.70 -3.27 -0.72; C 0.20 0.38 3.48; H 1.69 1.72 -2.64"}, "hops": [{"top_eV": 3.73, "top_is": "the highest point of a pull or a band, as no saddle converged", "neighbours_at_the_top_Å": "H 1.93, C 2.03, Si 2.36, Si 2.44", "next_site_eV": 2.52, "neighbours_there_Å": "C 2.03, Si 2.31, Si 2.36, Si 2.40, Si 2.46", "guest_moves_Å": 0.2, "film's_largest_move_Å": 1.3, "lesser_sites_passed": 1}, {"top_eV": 4.13, "neighbours_at_the_top_Å": "C 1.89, Si 2.16, H 2.26, Si 2.31, Si 2.37", "next_site_eV": 2.31, "neighbours_there_Å": "H 1.84, H 1.94, H 2.10, C 2.13, Si 2.29", "guest_moves_Å": 1.8, "film's_largest_move_Å": 3.5, "lesser_sites_passed": 5}, {"top_eV": 3.54, "neighbours_at_the_top_Å": "H 1.52, H 1.65, H 1.66, C 2.21", "next_site_eV": 1.51, "neighbours_there_Å": "H 1.57, H 1.63, H 1.92, C 2.17, Si 2.31, Si 2.40", "guest_moves_Å": 1.6, "film's_largest_move_Å": 3.0, "lesser_sites_passed": 4}, {"top_eV": 3.49, "top_is": "the highest point of a pull or a band, as no saddle converged", "neighbours_at_the_top_Å": "H 1.55, H 1.69, H 2.03, C 2.11, C 2.39, Si 2.68", "next_site_eV": 1.51, "neighbours_there_Å": "H 1.57, H 1.63, H 1.92, C 2.17, Si 2.31, Si 2.40", "guest_moves_Å": 0.0, "film's_largest_move_Å": 2.2, "lesser_sites_passed": 1}, {"top_eV": 3.9, "top_is": "the highest point of a pull or a band, as no saddle converged", "neighbours_at_the_top_Å": "H 1.55, H 1.57, H 2.10, Si 2.25, C 2.35", "next_site_eV": 1.28, "neighbours_there_Å": "H 1.57, H 1.62, H 1.84, Si 2.25, Si 2.43", "guest_moves_Å": 5.6, "film's_largest_move_Å": 1.8, "lesser_sites_passed": 7}, {"top_eV": 3.81, "neighbours_at_the_top_Å": "H 1.67, H 1.76, H 1.84", "next_site_eV": 2.34, "neighbours_there_Å": "H 1.61, H 1.61, H 2.08, C 2.14, C 2.16, Si 2.19", "guest_moves_Å": 3.5, "film's_largest_move_Å": 2.1, "lesser_sites_passed": 16}], "film's_bonds_changed_at_the_end": {"broken": {"Si–C": 2, "Si–H": 1, "C–H": 2}, "made": {"Si–Si": 1, "Si–C": 2, "Si–H": 1}}, "lasting_change_in_the_film_eV": 0.61}}, "cell 2": {"search": "580 pulls (230 of them drawing together atoms of the film that had lost a bond) and 23 bands met 359 sites and 35 converged saddles, in 32,220 force calls, of which the last 4,970 gained little or nothing.", "barrier_eV": {"r²SCAN": 3.43, "r²SCAN+rVV10": 3.37, "PBEsol": 3.04, "HSE06": 3.6, "DD-PBE0": 3.6}, "r²SCAN": {"lowest_site": {"film's_bonds_changed": {"broken": {"Si–C": 3, "Si–H": 1}, "made": {"Si–Si": 1, "C–H": 1}}, "neighbours_Å": "C 2.01, C 2.05, Si 2.31, Si 2.35", "cell's_moment_μB": 1.0, "guest's_Hirshfeld_moment_μB": 0.48, "highest_filled_level": {"over_the_film's_valence_edge_eV": 0.26, "share_on_the_guest": 0.3}, "lowest_empty_level": {"over_the_film's_valence_edge_eV": 1.07, "share_on_the_guest": 0.41}, "film's_strain_energy_eV": 3.94, "atoms_within_3.6_Å_of_the_guest_xyz": "C 0.05 0.97 -1.75; C -0.92 -1.80 0.37; H -1.58 -1.56 -0.49; Si 2.09 -0.92 0.34; Si 1.20 1.56 1.28; H -2.03 2.09 -0.42; Si -0.62 -0.27 -3.00; C 2.60 0.34 1.62; Si -1.23 2.40 -1.64; Si 1.73 1.43 -2.42; H -0.23 -0.64 3.24; Si -2.16 -1.86 1.76; H -2.71 -1.12 -1.74; H -1.51 0.52 3.08; H -2.50 -0.56 2.36; H 2.42 -0.16 2.57; C 3.12 -1.11 -1.25; Si -0.46 -3.52 -0.22"}, "highest_top": {"distance_from_the_lowest_site_Å": 3.8, "film's_bonds_changed_since_then": {"broken": {"Si–H": 1, "C–H": 1}, "made": {"Si–H": 1, "Si–C": 2}}, "neighbours_Å": "H 1.54, H 1.92, H 1.98, Si 2.31, H 2.32, Si 2.39", "cell's_moment_μB": 1.0, "guest's_Hirshfeld_moment_μB": 0.09, "film's_strain_energy_eV": 5.55, "atoms_within_3.6_Å_of_the_guest_xyz": "H -1.15 -0.99 -0.28; H 0.89 1.61 0.55; H -1.01 1.47 -0.85; Si 1.24 -1.73 0.88; H -2.11 0.82 0.48; Si 0.98 -1.37 -1.69; C -1.99 1.58 -0.30; C 1.93 1.51 0.98; H -0.17 -2.31 -1.56; H -0.83 -2.75 0.78; C 2.30 0.31 -1.98; H -1.96 2.56 0.17; H -1.40 -0.61 2.86; C -0.02 -2.99 1.45; Si 3.24 0.96 -0.32; H -1.68 -0.76 -2.86; H 1.01 3.15 -0.82; C 2.26 -2.45 -0.75; Si 1.92 0.79 2.75; Si 1.27 1.62 -2.77; C 2.22 -1.12 2.44; H 2.14 2.58 1.08; H -3.19 -1.20 1.16"}, "hops": [{"top_eV": 1.59, "neighbours_at_the_top_Å": "H 1.54, H 1.89, Si 2.22, Si 2.36, C 2.75", "next_site_eV": 1.07, "neighbours_there_Å": "H 1.79, H 1.82, Si 2.21, Si 2.39", "guest_moves_Å": 2.4, "film's_largest_move_Å": 1.5, "lesser_sites_passed": 3}, {"top_eV": 2.27, "neighbours_at_the_top_Å": "H 1.97, C 2.12, Si 2.22, Si 2.24, H 2.25, Si 2.48", "next_site_eV": 1.52, "neighbours_there_Å": "H 1.54, H 1.85, H 2.17, Si 2.21, Si 2.32", "guest_moves_Å": 0.8, "film's_largest_move_Å": 2.9, "lesser_sites_passed": 2}, {"top_eV": 3.3, "neighbours_at_the_top_Å": "H 1.55, H 1.79, H 1.85, Si 2.25, Si 2.32, C 2.70", "next_site_eV": 1.91, "neighbours_there_Å": "H 1.55, H 1.60, H 1.96, H 2.04, Si 2.30, Si 2.39", "guest_moves_Å": 0.8, "film's_largest_move_Å": 3.5}, {"top_eV": 2.67, "neighbours_at_the_top_Å": "H 1.61, C 2.23, Si 2.26, H 2.28, H 2.29, C 2.35, Si 2.35", "next_site_eV": 1.28, "neighbours_there_Å": "H 1.60, H 2.20, Si 2.26, C 2.29, Si 2.30, Si 2.42, Si 2.48", "guest_moves_Å": 1.6, "film's_largest_move_Å": 1.7, "lesser_sites_passed": 2}, {"top_eV": 3.43, "neighbours_at_the_top_Å": "H 1.54, H 1.92, H 1.98, Si 2.31, H 2.32, Si 2.39", "next_site_eV": 1.02, "neighbours_there_Å": "H 1.56, H 1.91, H 2.02, Si 2.24, H 2.30, Si 2.30", "guest_moves_Å": 1.9, "film's_largest_move_Å": 1.9, "lesser_sites_passed": 1}, {"top_eV": 3.2, "neighbours_at_the_top_Å": "H 1.53, H 1.56, H 1.98, Si 2.25", "next_site_eV": 2.71, "neighbours_there_Å": "H 1.52, H 1.56, H 1.70, Si 2.29, Si 2.92", "guest_moves_Å": 7.1, "film's_largest_move_Å": 4.0, "lesser_sites_passed": 5}], "film's_bonds_changed_at_the_end": {"broken": {"Si–H": 3, "C–H": 1}, "made": {"Si–H": 1, "Si–C": 2, "C–H": 1}}, "lasting_change_in_the_film_eV": 1.92}}, "cell 3": {"search": "4 paths that a learned potential proposed, 458 pulls (175 of them drawing together atoms of the film that had lost a bond) and 22 bands met 371 sites and 37 converged saddles, in 29,320 force calls, of which the last 8,072 gained little or nothing.", "barrier_eV": {"r²SCAN": 4.45, "r²SCAN+rVV10": 4.43, "PBEsol": 3.88, "HSE06": 4.21, "DD-PBE0": 4.22}, "r²SCAN": {"lowest_site": {"film's_bonds_changed": {"broken": {"Si–C": 2, "Si–H": 1}, "made": {"Si–C": 1}}, "neighbours_Å": "H 1.60, H 1.70, H 2.18, H 2.21, Si 2.26, Si 2.30", "cell's_moment_μB": 1.0, "guest's_Hirshfeld_moment_μB": 0.01, "film's_strain_energy_eV": 3.57, "atoms_within_3.6_Å_of_the_guest_xyz": "H 1.55 -0.37 -0.11; H -1.67 0.25 -0.24; H 0.43 -1.63 -1.39; H -0.56 -1.43 1.59; Si 0.19 1.45 1.72; Si 1.28 1.62 -1.02; Si -2.27 0.37 1.35; H -1.34 -2.01 -1.19; C -0.33 -2.43 -1.25; C -0.01 -2.35 1.88; H 1.01 -2.01 2.07; H 2.88 -0.22 1.17; H 1.68 1.14 -2.38; C -1.23 0.86 2.85; H 2.33 -0.95 -2.16; H -0.71 1.43 -2.97; H -2.77 0.77 -1.88; Si 0.16 -3.44 0.32"}, "highest_top": {"distance_from_the_lowest_site_Å": 5.1, "film's_bonds_changed_since_then": {"broken": {"Si–C": 1, "C–H": 1}, "made": {"Si–C": 2, "Si–H": 1}}, "neighbours_Å": "H 1.57, H 1.58, H 1.89, H 2.10, C 2.13", "cell's_moment_μB": 1.0, "guest's_Hirshfeld_moment_μB": 0.63, "highest_filled_level": {"over_the_film's_valence_edge_eV": 0.36, "share_on_the_guest": 0.36}, "lowest_empty_level": {"over_the_film's_valence_edge_eV": 1.44, "share_on_the_guest": 0.45}, "film's_strain_energy_eV": 6.56, "atoms_within_3.6_Å_of_the_guest_xyz": "H 1.50 -0.42 0.19; H -0.54 0.16 -1.48; H -1.85 0.39 0.01; H 0.02 2.10 -0.06; C 0.59 1.86 0.86; Si 0.61 -0.87 -2.14; H -0.74 -1.62 1.73; H -2.08 0.80 1.86; Si -2.35 1.07 -1.35; C -1.30 -2.43 1.24; H -0.75 0.42 2.93; Si -0.52 -3.11 -0.35; H 2.90 1.04 -0.78; H 2.07 -1.17 -2.16; C -0.40 -2.43 -2.14; C -1.51 1.18 2.71; H -2.33 -2.10 1.12; C -1.26 2.43 -1.93; Si -0.60 2.66 2.10; Si 1.94 2.96 0.29"}, "hops": [{"top_eV": 2.26, "neighbours_at_the_top_Å": "H 1.94, Si 2.14, Si 2.27, H 2.31, Si 2.38, C 2.71, Si 3.04", "next_site_eV": 0.16, "neighbours_there_Å": "H 1.89, Si 2.26, Si 2.27, H 2.30, Si 2.34", "guest_moves_Å": 1.6, "film's_largest_move_Å": 1.2}, {"top_eV": 1.9, "neighbours_at_the_top_Å": "H 1.60, Si 2.22, Si 2.27, C 2.32, Si 2.38, Si 2.46, C 2.49, Si 2.57", "next_site_eV": 0.72, "neighbours_there_Å": "H 1.55, Si 2.28, Si 2.33, Si 2.42, Si 2.69, Si 2.70", "guest_moves_Å": 0.5, "film's_largest_move_Å": 3.1, "lesser_sites_passed": 5}, {"top_eV": 3.34, "neighbours_at_the_top_Å": "H 1.62, C 2.08, Si 2.17, Si 2.52", "next_site_eV": 2.13, "neighbours_there_Å": "H 1.54, H 1.66, C 2.09, Si 2.21, Si 2.65", "guest_moves_Å": 2.1, "film's_largest_move_Å": 2.1, "lesser_sites_passed": 6}, {"top_eV": 4.45, "neighbours_at_the_top_Å": "H 1.57, H 1.58, H 1.89, H 2.10, C 2.13", "next_site_eV": 2.2, "neighbours_there_Å": "H 1.58, H 1.70, H 1.83, Si 2.26, C 2.38", "guest_moves_Å": 3.8, "film's_largest_move_Å": 2.0, "lesser_sites_passed": 4}, {"top_eV": 4.12, "neighbours_at_the_top_Å": "C 2.03, Si 2.23, Si 2.25, Si 2.26, Si 2.67", "next_site_eV": 1.82, "neighbours_there_Å": "C 2.09, Si 2.24, Si 2.26, C 2.31, C 2.33, Si 2.37", "guest_moves_Å": 4.6, "film's_largest_move_Å": 1.3, "lesser_sites_passed": 5}, {"top_eV": 3.21, "neighbours_at_the_top_Å": "C 2.03, C 2.22, Si 2.23, Si 2.25, Si 2.29, Si 2.40, C 2.56", "next_site_eV": 2.7, "neighbours_there_Å": "C 1.91, Si 2.20, Si 2.25, Si 2.26, C 2.30, Si 2.96", "guest_moves_Å": 1.4, "film's_largest_move_Å": 0.9}], "film's_bonds_changed_at_the_end": {"broken": {"Si–C": 3}, "made": {"Si–C": 1, "Si–H": 1}}, "lasting_change_in_the_film_eV": -0.73}}}, "doubts": ["Some of these results are doubtful; see the notes after them."], "notes_on_the_results": {"doubts": ["In cell 1 the guest leaves the film damaged, so a lower way probably exists, which may be a collective one.", "At the highest top in cell 2, in r²SCAN, r²SCAN+rVV10, PBEsol, HSE06 and DD-PBE0, a hole lies in the film, or in a new bond between its anions.", "In cell 2 the guest leaves the film damaged, so a lower way probably exists, which may be a collective one.", "At the lowest site in cell 3, in r²SCAN, r²SCAN+rVV10 and PBEsol, a hole lies in the film, or in a new bond between its anions.", "At the lowest site in cell 3, in HSE06 and DD-PBE0, much of the spin lies in the film, away from the guest.", "In the single step over the highest top in cell 3, one of the film's atoms moves 2.4 Å, and the guest only 0.3 Å. That may be what frees the guest, or a lower chain may avoid it."]}, "run_times": ["further relaxations at one charge, in r²SCAN at the searches' cutoff, in our DFT code, 3 runs (145 atoms): 134 to 161 s each on one H100.", "a stretch of the search for hops, in r²SCAN at the searches' cutoff, in our DFT code, 9 runs (145 atoms): 277 to 4,236 s each on one H100.", "searches for saddles and their ends with a learned potential, and not DFT, 6 runs (145 atoms): 307 to 651 s each on one shared H100.", "saddles from proposed paths, in r²SCAN at the searches' cutoff, in our DFT code, 2 runs (145 atoms): 232 to 381 s each on one H100.", "bands that could complete a lower chain, in r²SCAN at the searches' cutoff, in our DFT code, 2 runs (145 atoms): 101 to 189 s each on one H100.", "single points in r²SCAN, with the search for lower states, in our DFT code, 12 runs (144 to 145 atoms): 50 to 649 s each on 8 vCPUs (AMD EPYC 9755, Intel Xeon, Intel Xeon 6975P-C).", "single points in r²SCAN, then r²SCAN+rVV10, then PBEsol, with the search for lower states, in our DFT code, 7 runs (145 atoms): 134 to 326 s each on 8 vCPUs (AMD EPYC 9755, Intel Xeon).", "single points in HSE06, then DD-PBE0, with the search for lower states, in our DFT code, 7 runs (145 atoms): 22 to 37 s each on one H100.", "relaxations of the film with the guest taken out, in r²SCAN at the searches' cutoff, in our DFT code, 3 runs (144 atoms): 279 to 530 s each on 4 vCPUs (AMD EPYC 9755, Intel Xeon)."]}